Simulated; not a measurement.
{"formula": "NaErSe2", "space_group": "R-3m", "property": "dielectric response", "method": {"name": "r²SCAN perturbation theory, at 0 K", "program": "our DFT code", "known_error": "In our tests against measurements, in r²SCAN, electronic permittivities of main-group and closed-shell compounds were typically 4% too high (65 crystals), and static ones under 20 were 4% off (85, mostly measured at room temperature), but no tested crystal had 4f in the core without being an oxide."}, "notes": ["The indices and the reflectance, at normal incidence, hold well below the gap and above the vibrations, and the polarisability is by Clausius and Mossotti's relation. A single permittivity is a mean over directions, and the single index and the reflectance follow from the mean electronic permittivity. The principal indices are listed lowest first, and the birefringence is their spread.", "Tensors have x along a and y in the plane of a and b, and a Born tensor is that of the atom at its site's listed position, with a row for each direction of the field.", "The listed frequencies are harmonic, at Γ and transverse, with each degenerate set given once. Stability away from Γ wasn't calculated.", "The remaining notes are on the crystal's structure and ground state.", "Er is calculated as trivalent, with its 4f electrons held in the core, so their moment and levels are left out. Its PAW file is pslibrary's, regenerated with an added f projector that was set by agreement with VASP.", "The gap in r²SCAN is usually too narrow, but the 4f levels that are left out, above all Pr's and Tb's, can really lie inside a wide gap, and make the real one narrower still."], "caution": "Some of these results are doubtful; see the notes after them.", "structure": {"cell": {"a": 4.087, "c": 20.746}, "sites": [["Na", "3a", 0, 0, 0], ["Er", "3b", 0, 0, 0.5], ["Se", "6c", 0, 0, 0.2429]], "relaxed_in": "r²SCAN", "starting_structure": "a calculated one from the Materials Project"}, "values": {"static_permittivity": 13.0, "electronic_permittivity": 5.38, "ionic_permittivity": 7.63, "refractive_index": 2.32, "principal_refractive_indices": [2.118, 2.415, 2.415], "birefringence": 0.297, "reflectance_below_the_gap": 0.158, "electronic_polarisability_Å3_per_formula_unit": 14.2, "static_permittivity_tensor": [[15.1, 0, 0], [0, 15.1, 0], [0, 0, 8.92]], "electronic_permittivity_tensor": [[5.83, 0, 0], [0, 5.83, 0], [0, 0, 4.49]], "born_charges_e": [{"site": "Na", "mean": 1.27, "tensor": [[1.07, 0, 0], [0, 1.07, 0], [0, 0, 1.67]]}, {"site": "Er", "mean": 3.45, "tensor": [[4.22, 0, 0], [0, 4.22, 0], [0, 0, 1.91]]}, {"site": "Se", "mean": -2.36, "tensor": [[-2.64, 0, 0], [0, -2.64, 0], [0, 0, -1.79]]}], "infrared_active_frequencies_cm-1": [109, 141, 158, 190], "permittivity_that_each_adds": [1.57, 4.58, 1.48, 0.0], "other_optical_frequencies_cm-1": [132, 170], "highest_polar_longitudinal_frequency_cm-1": 222}, "ground_state": {"method": "r²SCAN", "program": "our DFT code", "energy_above_hull_meV_per_atom": 0, "magnetic_order_without_4f_moments": "none"}, "notes_on_the_results": {"notes": ["The k-mesh may be coarse for the vibrations. It wasn't refined further, since a small error in their forces would change the static permittivity by under 4%.", "Of the 7.63 that the ions add to the mean permittivity, 4.58 comes from the vibration at 141 cm⁻¹ (kinetic energy 52% Na, 38% Se and 11% Er), 1.57 from that at 109 cm⁻¹ (42% Na, 41% Er and 17% Se) and 1.48 from that at 158 cm⁻¹ (54% Na and 36% Se). The polar vibrations' mean frequency, weighted by what each adds and taken over inverse squares, is 134 cm⁻¹.", "The lowest optical vibration's kinetic energy is 42% Na, 41% Er and 17% Se, and the highest one's 42% Er, 39% Na and 18% Se.", "The structure's symmetry forbids piezoelectricity."]}, "run_times": {"this_property": ["Our DFT code, r²SCAN DFPT Γ-point phonons, permittivity and Born charges with their ground state (4 atoms, 108 k-points, 864-point k-mesh for the field's response in a reduced basis, 1,176-point k-mesh for the sum of the electric susceptibility): 4.3 min on 4 vCPUs (AMD EPYC)."]}}